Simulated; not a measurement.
{"formula": "GaAlAs2", "space_group": "R3m", "property": "lattice thermal conductivity", "of": {"temperature_K": 600}, "method": {"name": "the phonons' Boltzmann equation with three-phonon, four-phonon and isotope scattering, and wave-like tunnelling between branches, on forces from r²SCAN", "program": "The DFT code, phono3py 4.13 and FourPhonon 1.3, with our own scripts for the force constants", "known_error": "In our test of r²SCAN near 300 K on 44 crystals that are bonded in three dimensions, it lay typically 13% above single crystals' measured values and 50% above polycrystals', and one in ten was off by a factor of 2."}, "notes": ["Ga and Al are ordered here on sites with like surroundings, over which a real sample may mix them at random. The conductivity is the ordered model's. Scattering by disorder is left out, so the disordered alloy's may be several times lower, above all where it mixes unlike masses.", "The conductivity is a mean over directions, for the perfect lattice as it is at 0 K, whether or not that survives to this temperature.", "The force constants were fitted to the forces in 150 randomly displaced supercells, with Born charges found by perturbation theory with r²SCAN.", "The strongest bonds set the cubic forces' share, which says little of a loosely held atom.", "The carriers' medians are weighted by the heat that each mode carries, and that of the free path needn't be the product of the other two. These medians follow whichever modes still carry the heat, so more scattering can raise them.", "Branches are counted from the lowest at each wavevector.", "The phonons' mesh has 3,249 wavevectors, and a listed mode's share of the heat is that of all its equivalent wavevectors together. The modes nearest Γ also stand for the longer waves that the mesh misses, so their shares, and those of the lowest frequencies, depend on the mesh. The four-phonon rates are sampled at random, so the lifetime and share of a mode that is scattered mostly that way can be far off.", "The grains' walls are taken to scatter every phonon.", "Wavevectors q are in the reciprocal axes of the conventional cell.", "The remaining notes are on the crystal's structure and ground state.", "The gap in r²SCAN is typically 20 to 30% too narrow, by our tests."], "values": {"conductivity_W_per_m_K": 19, "conductivity_by_axis_W_per_m_K": {"a": 20, "b": 20, "c": 17}, "isotopically_pure_conductivity_W_per_m_K": 19, "conductivity_in_100_nm_grains_W_per_m_K": 9.9, "lattice_thermal_diffusivity_mm2_per_s": 11, "isochoric_heat_capacity_MJ_per_m3_K": 1.77, "heat_carriers": {"median_free_path_nm": 84, "median_speed_km_per_s": 2.7, "median_lifetime_ps": 29, "percent_of_heat_capacity_that_carries_half_the_heat": 2.0}, "frequency_below_which_heat_is_carried_cm-1": {"50%": 64, "90%": 123}, "percent_of_heat_by_frequency_cm-1": {"0 to 20": 6, "20 to 40": 20, "40 to 60": 21, "60 to 80": 17, "80 to 100": 14, "100 to 120": 10, "120 to 140": 5, "140 to 160": 2, "160 to 180": 2, "over 180": 4}, "percent_of_heat_by_branch": {"1": 29, "2": 26, "3": 22, "4": 10, "5": 10, "6": 2, "7 to 12": 1}, "modes_that_carry_the_most_heat": [{"branch": 3, "at": "q = (1/19, 0, 0)", "equivalent_wavevectors": 6, "frequency_cm-1": 29, "speed_km_per_s": 5.7, "lifetime_ps": 110, "percent_of_heat": 2.6}, {"branch": 3, "at": "q = (1/19, 0, 1/3)", "equivalent_wavevectors": 6, "frequency_cm-1": 39, "speed_km_per_s": 5.1, "lifetime_ps": 130, "percent_of_heat": 2.4}, {"branch": 3, "at": "q = (0, 1/19, 1/3)", "equivalent_wavevectors": 6, "frequency_cm-1": 42, "speed_km_per_s": 5.3, "lifetime_ps": 100, "percent_of_heat": 2.0}, {"branch": 1, "at": "q = (0, 1/19, 1/3)", "equivalent_wavevectors": 6, "frequency_cm-1": 20, "speed_km_per_s": 2.6, "lifetime_ps": 370, "percent_of_heat": 1.8}, {"branch": 2, "at": "q = (1/19, 0, 0)", "equivalent_wavevectors": 6, "frequency_cm-1": 16, "speed_km_per_s": 3.3, "lifetime_ps": 200, "percent_of_heat": 1.6}, {"branch": 1, "at": "q = (1/19, 0, 0)", "equivalent_wavevectors": 6, "frequency_cm-1": 15, "speed_km_per_s": 3.0, "lifetime_ps": 220, "percent_of_heat": 1.5}, {"branch": 3, "at": "q = (1/19, 1/19, 1/3)", "equivalent_wavevectors": 12, "frequency_cm-1": 55, "speed_km_per_s": 5.0, "lifetime_ps": 50, "percent_of_heat": 1.4}, {"branch": 1, "at": "q = (1/19, 0, 1/3)", "equivalent_wavevectors": 6, "frequency_cm-1": 25, "speed_km_per_s": 3.4, "lifetime_ps": 160, "percent_of_heat": 1.3}], "heat_capacity_weighted_anharmonic_linewidth_percent_of_frequency": 0.82, "cubic_forces_at_classical_thermal_displacements_percent_of_harmonic": 22, "four_phonon_percent_of_heat_carrying_phonons_scattering": 18, "tunnelling_percent_of_conductivity": 0}, "structure": {"cell": {"a": 4.012, "c": 19.652}, "sites": [["Ga", "3a", 0, 0, 0], ["Al", "3a", 0, 0, 0.4995], ["As", "3a", 0, 0, 0.125], ["As", "3a", 0, 0, 0.6247]], "relaxed_in": "r²SCAN", "starting_structure": "a calculated one from the Materials Project"}, "ground_state": {"method": "r²SCAN", "program": "dft", "energy_above_hull_meV_per_atom": 3, "magnetic_order": "none"}, "notes_on_the_results": {"notes": ["The conductivity would be 25% higher without four-phonon scattering, and 2% lower in the relaxation-time approximation.", "Our own correction for the longest sound waves, which phono3py's mesh samples poorly, gives 8% of the conductivity.", "A separate calculation of its harmonic spectrum, by frozen waves, found no imaginary mode at its own wavevectors."]}, "run_times": {"this_property": ["Drawing of randomly displaced supercells: 1 s on 4 vCPUs (Intel Xeon).", "r²SCAN single point, 2 runs (32 atoms): 7 s (12 k-points) and 17 s (24 k-points) on 16 vCPUs.", "r²SCAN single point, 152 runs: from 5 s (16 atoms, 2×2×2 k-mesh) to 82 s (32 atoms, 12 k-points) on 4 vCPUs, summing to 52 min.", "r²SCAN DFPT permittivity and Born charges with their ground state (4 atoms, 256 k-points, 864-point k-mesh for the density and further k-points of its own for the field's response): 1.7 min on 4 vCPUs (Intel Xeon Platinum 8259CL).", "phono3py and FourPhonon, phonon Boltzmann transport with three-phonon scattering and randomly sampled four-phonon processes, after a fit of force constants to given forces (4 atoms, 3,249 three-phonon q-points): 2.3 min on 16 vCPUs (Intel Xeon).", "Together these used 4.3 vCPU-hours."]}}